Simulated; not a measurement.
{"formula": "TbN", "space_group": "Fm-3m", "property": "relaxed structure and ground state", "method": {"name": "r²SCAN+D4", "program": "our DFT code", "in_general": "The crystal is relaxed with density functional theory in our DFT code, a plane-wave PAW code, using r²SCAN+D4, with spin. That is r²SCAN, a meta-GGA functional, with the D4 correction for dispersion forces. DFT starts from a learned potential's guess (PET-MAD or PET-OMat) where that lies near the starting structure, and from the starting structure too where the guess goes far. A few collinear magnetic orders are tried wherever a moment survives, and the relaxation keeps the starting symmetry unless such an order lowers it. All this is at 0 K, for perfectly ordered crystals, without zero-point energy, spin–orbit coupling or a Hubbard U. D4 adds an attraction between pairs of atoms, whose strength goes by their elements, their numbers of neighbours and their estimated charges, and a term for triples. For many elements the pairs' strength can change abruptly with the number of neighbours, which put steps of up to 40 meV per atom in the energies of their measured crystals as we scaled the cells. Such steps turned up with Be, Na, Mg, K, Ca, Cr, Mn, Fe, Co, Ni, Rb, Sr, Tc, Ru, Pd, In, Sn, Cs, Ba, Eu, Re, Os, Tl and Pb, though seldom with some of them. Smaller ones, of up to about 7 meV per atom, also turned up with some of the other elements, most often Mo and W.", "caveats": ["Holding 4f in the core leaves false steps in formation energy. Beyond La's own error against measurement, our sesquioxides in plain r²SCAN are bound too weakly by 0.4 eV for each Pr, 0.25 for Nd and 0.1 for Sm, and too strongly by up to 0.1 for Tb to Er and 0.2 for Tm.", "The steps are smaller in alloys. The energy above competing phases mostly cancels these steps. A frozen 4f shell overstates the lanthanides' contraction. In our r²SCAN tests against measured cells, insulators' volumes were typically 2% too large with Pr or Nd and 1 to 2% too small with Dy to Tm, against 0.5% too large with Y, La or Lu.", "Our PAW files hold the 4f electrons of Tb in the core, as those of a trivalent ion, so its 4f moments and levels are left out unless a method treats that shell by name."]}, "notes": ["Tb is calculated as trivalent, with its 4f electrons held in the core, so their moment and levels are left out. Its PAW file is pslibrary's, regenerated by Quantum ESPRESSO 7.5's atomic code with an added f projector that was set by agreement with VASP.", "Holding 4f in the core leaves false steps in formation energy. Beyond La's own error against measurement, our sesquioxides in plain r²SCAN are bound too weakly by 0.4 eV for each Pr, 0.25 for Nd and 0.1 for Sm, and too strongly by up to 0.1 for Tb to Er and 0.2 for Tm. Gd's and Lu's, with 4f in the valence, are 0.15 and 0.2 too weak on that scale. The steps are smaller in alloys. The energy above competing phases mostly cancels these steps. A frozen 4f shell overstates the lanthanides' contraction. In our r²SCAN tests against measured cells, insulators' volumes were typically 2% too large with Pr or Nd and 1 to 2% too small with Dy to Tm, against 0.5% too large with Y, La or Lu."], "values": {"volume_Å3_per_atom": 14.83, "density_g_per_cm3": 9.68, "band_gap_eV": 0.3, "least_direct_gap_eV": 0.61, "magnetic_order_without_4f_moments": "none"}, "structure": {"cell": {"a": 4.914}, "sites": [["Tb", "4a", 0, 0, 0], ["N", "4b", 0.5, 0.5, 0.5]], "relaxed_in": "r²SCAN+D4", "starting_structure": "a measured one from the Crystallography Open Database", "before_relaxation": {"space_group": "Fm-3m", "cell": {"a": 4.933}, "sites": [["Tb", "4a", 0, 0, 0], ["N", "4b", 0.5, 0.5, 0.5]]}}, "measured": ["Measured at an unlisted temperature: a = 4.933 Å (Wyckoff, Crystal Structures, volume 1, 1963; COD 9008735). The relaxed volume is 1.1% smaller."], "notes_on_the_results": {"notes": ["Relaxed TbN: space group Fm-3m, 2 atoms in the primitive cell, 14.83 Å³ per atom, 9.68 g/cm³", "Neighbours: Tb has 6 N at 2.46 Å and 12 Tb at 3.47 Å [TbN₆ octahedron]. N has 6 Tb at 2.46 Å.", "Formation energy: −2.012 eV per atom, from hcp Tb (space group P6_3/mmc; taken without spin, though weak 5d moments would lower it by about 20 meV per atom) and N₂ molecules.", "Magnetism: no moments survive from a start with parallel spins. Tb's 4f moment is left out, since its 4f electrons are held in the core.", "Band gap (r²SCAN+D4): 0.30 eV, indirect, from Γ to X. The least direct gap is 0.61 eV, at X."]}, "run_times": {"this_calculation": ["Our DFT code, r²SCAN+D4 single point, 5 runs (2 atoms): from 5 s (7×7×7 k-mesh, spin-polarised, light settings) to 8 s (11×11×11 k-mesh) on 4 vCPUs, summing to 32 s.", "Our DFT code, r²SCAN+D4 relaxation (2 atoms, 9×9×9 k-mesh, 4 steps): 10 s on 4 vCPUs (Intel Xeon).", "Our DFT code, r²SCAN+D4 single point with band energies, 2 runs (2 atoms, 9×9×9 k-mesh): 5 s (bands at 133 k-points) and 10 s (bands at 13 k-points) on 4 vCPUs.", "Together these used 3.8 vCPU-minutes."]}}